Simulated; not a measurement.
{"formula": "Y4IrIn", "space_group": "F-43m", "property": "surface energy and work function", "of": {"face": "(1 0 0)", "terminations": ["2 In, with Y at 0.32 Å beneath it as cut", "2 Ir, with 2 Y at 0.14 Å beneath it as cut"]}, "method": {"name": "r²SCAN on a slab", "program": "dft", "known_error": "In our r²SCAN tests on four faces of Fe and Ni, work functions were 0.25 to 1.0 eV too low, and Fe's mean surface energy matched measurement; other magnets' are untested."}, "notes": ["The slab was started in the crystal's magnetic order, and no other was tried at the face.", "The surface stress is rough: in our test on one face of a metal, it went from 0.8 to 1.9 N/m with the mesh and the thickness.", "The slab's two sides differ, so its energy and stress are their means, and any pair of numbers is in the order of the terminations.", "The slab is bare and stoichiometric. A learned potential (PET-OMat) chose its cut and starting positions, from which r²SCAN relaxed it, with its middle held. A reconstruction may have been missed, and no other thickness was tried.", "The values leave out spin–orbit coupling."], "caution": "The crystal's structure or ground state is in some doubt; see the notes after the results.", "values": {"mean_surface_energy_J_per_m2": 1.22, "work_function_eV": [3.69, 3.35], "mean_tensile_surface_stress_averaged_over_directions_N_per_m": 0.6, "outer_atoms_move_out_from_slab_middle_A": [{"In": -0.17}, {"Ir": -0.29}]}, "structure": {"cell": {"a": 13.688}, "sites": [["Y", "16e", 0.0987, 0.0987, 0.0987], ["Y", "24f", 0.3093, 0, 0], ["Y", "24g", 0.5581, 0.25, 0.25], ["Ir", "16e", 0.8907, 0.8907, 0.8907], ["In", "16e", 0.333, 0.333, 0.333]], "relaxed_in": "r²SCAN", "starting_structure": "a calculated one from the Materials Project", "slab": {"atoms": 48, "thickness_A": 13.7, "surface_cell": {"a": 9.68, "b": 9.68, "gamma": 90.0}}}, "ground_state": {"method": "r²SCAN", "program": "dft", "energy_above_hull_meV_per_atom": 7, "magnetic_order": "ferromagnetic", "kind_of_order_is_decided_in_this_method": false}, "notes_on_the_results": {"notes": ["The cut breaks 14.9 Y–Y (3.46 to 3.69 Å), 12.8 Y–In (3.25 to 3.47 Å) and 6.4 Y–Ir (2.81 to 3.46 Å) bonds per nm², for the two new faces together.", "Another cut of this face gives 1.25 J/m², as the mean of its two sides.", "The remaining notes are on the crystal's structure and ground state.", "DFT often gives a metal weak moments that the real one lacks, so this one's may not be real.", "The moments vanish in a run with spin–orbit coupling, so the magnetic order that is given may exist only without it."]}, "run_times": {"this_property": ["The learned potential PET-OMat, first guess at the structure, which DFT may not use (24 atoms): 8 s on 4 vCPUs (Intel Xeon).", "The learned potential PET-OMat, screening and relaxations of candidate slabs, 3 runs (at most 96 atoms): from 73 s (1 face) to 3.0 min (8 faces) on 16 vCPUs, summing to 5.4 min.", "r²SCAN relaxation in a fixed cell, 5 runs (spin-polarised, cell with vacuum): from 3.0 min (48 atoms, 16 k-points, 5 steps) to 52 min (72 atoms, 12 k-points, 6 steps) on 16 vCPUs, summing to 1.9 h.", "r²SCAN relaxation in a fixed cell (96 atoms, 8 k-points, spin-polarised, cell with vacuum, 5 steps): 12 min on 32 vCPUs (Intel Xeon).", "r²SCAN single point, 3 runs (spin-polarised): from 9 s (48 atoms, 36 k-points, cell with vacuum) to 17 s (24 atoms, 324 k-points) on one H100 GPU, summing to 38 s.", "r²SCAN single point, 6 runs (spin-polarised): from 7.7 min (24 atoms, 336 k-points) to 40 min (72 atoms, 24 k-points, cell with vacuum) on 16 vCPUs, summing to 1.8 h.", "r²SCAN single point (48 atoms, 180 k-points, spin-polarised): 16 min on 32 vCPUs (Intel Xeon).", "Together these used 76 vCPU-hours and 38 s of an H100.", "These runs were for 6 cuts of its faces together."]}}